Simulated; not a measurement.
{"formula": "Ca3Pd2Sn4", "space_group": "C2/m", "property": "Mössbauer parameters", "of": {"nucleus": "119Sn"}, "method": {"name": "r²SCAN", "program": "dft", "known_error": "In our tests its isomer shifts missed 27 measured ones by 0.12 mm/s on average, and its splittings were typically a quarter off, and too large for tin(II)."}, "notes": ["The parameters are for atoms at rest. Velocities are for the γ ray of 23.87 keV. The splitting has the sign of eQVzz, for the excited level's tabulated quadrupole moment Q of −132 mb (Stone, IAEA, INDC(NDS)-0833, 2021). A site's number counts its element's sites in the structure's order.", "The isomer shift is against CaSnO₃ or SnO₂, from the density at the nucleus by a straight line that is fitted to the measured shifts of 27 sites. How well it ranks similar crystals hasn't been tested.", "Spin–orbit coupling is left out, which can move the gradients at and beside Sn. In our tests it moved some heavy elements' by next to nothing, and Bi's in Bi₂Se₃ by over half.", "Where the asymmetry is near 1, the signs and Vzz's axis say little."], "values": {"sites": {"Sn1": {"isomer_shift_mm_per_s": 1.94, "quadrupole_splitting_mm_per_s": 1.41, "Vzz_1e21_V_per_m2": -16.8, "asymmetry": 0.22, "Vzz_axis": "along b"}, "Sn2": {"isomer_shift_mm_per_s": 2.07, "quadrupole_splitting_mm_per_s": -1.12, "Vzz_1e21_V_per_m2": 11.9, "asymmetry": 0.96, "Vzz_axis": "along b"}}, "mean_isomer_shift_mm_per_s": 2.01}, "structure": {"cell": {"a": 11.105, "b": 4.765, "c": 8.998, "beta": 107.33}, "sites": [["Ca", "2a", 0, 0, 0], ["Ca", "4i", 0.3743, 0, 0.3131], ["Pd", "4i", 0.3282, 0, 0.6537], ["Sn", "4i", 0.1008, 0, 0.4138], ["Sn", "4i", 0.2847, 0, 0.9252]], "relaxed_in": "r²SCAN", "starting_structure": "a calculated one from the Alexandria database"}, "ground_state": {"method": "r²SCAN", "program": "dft", "energy_above_hull_meV_per_atom": 25, "magnetic_order": "none"}, "notes_on_the_results": {"notes": ["By Löwdin's projections, Sn1's valence shell holds 1.45 s and 2.97 p electrons, of which the p orbital along the axis of Vzz holds 1.11 electrons, and the two across it 0.93 each on average; Sn2's valence shell holds 1.44 s and 3.01 p electrons, of which the p orbital along the axis of Vzz holds 0.86 electrons, and the two across it 1.07 each on average. These counts move charge from anions to cations, so they compare only between sites with like neighbours, and to about 0.03 electron. In our tests such counts followed large changes of a gradient, but not always those of about 10%. In a few test crystals an s electron was worth about +3.6 mm/s of shift, and a p electron −0.4."]}, "run_times": {"this_property": ["r²SCAN single point with electric field gradients, 2 runs (9 atoms): 23 s (972 k-points) and 24 s (1,920 k-points) on 16 vCPUs (AMD EPYC).", "r²SCAN single point (9 atoms, 450 k-points): 18 s on 16 vCPUs (AMD EPYC).", "Together these used 17 vCPU-minutes."]}}